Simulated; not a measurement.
{"formula": "VW2", "space_group": "Fmmm", "property": "optical response and colour of a metal", "method": {"name": "r²SCAN", "program": "dft", "known_error": "In our tests on 21 metals, its reflectance near 633 nm missed the measured one by 4 percentage points in the median, but by 19 to 28 in copper, TiN and AuAl₂, and in an earlier test by 38 in VN."}, "notes": ["The spectrum is that of independent particles, without local fields or spin–orbit coupling. The free electrons' damping isn't calculated, but taken as 0.1 eV. The transitions between bands are smeared by 0.1 eV, and their lifetimes, which would smooth peaks and dips, are left out.", "A reflectance is a flat surface's at normal incidence, and the colour is that of its mirror reflection in daylight. They and ε are means over polarisations. The film is free-standing and has that mean ε, and the sunlight is AM1.5G. The sphere is far smaller than the wavelength, and a value for a range is a mean over photon energy.", "The lowest plasmon is taken as the first energy at which ε₁ rises through zero with an ε₂ under 2, or under 5 if that zero is sharp. The strongest peak of energy loss can lie far higher. Over 8 eV ε₁ often grazes zero, so the plasmon can be many eV wide, and another zero could have counted. Its energy hasn't been tested against measurement."], "caution": "The crystal's structure or ground state is in some doubt; see the notes after the results.", "values": {"unscreened_plasma_energy_of_free_electrons_eV": 6.81, "least_unscreened_plasma_energy_over_polarisations_eV": 6.59, "polarisation_of_plasmon_and_onset": "none, as they are those of the mean ε", "lowest_plasmon_eV": 10.71, "interband_onset_eV": null, "reflectance_percent": {"450 nm": 53, "550 nm": 55, "633 nm": 59, "650 nm": 59}, "permittivity_at_633_nm": {"ε1": -1.9, "ε2": 25}, "interband_ε2": {"0.5 eV": 44, "0.75 eV": 31, "1 eV": 30, "1.25 eV": 33, "1.5 eV": 32, "2 eV": 24, "3 eV": 20, "5 eV": 21}, "plasmonic_quality_−ε1/ε2_at_633_nm": 0.08, "colour_CIELAB": {"L*": 79, "a*": 2, "b*": 3, "C*": 3}, "sunlight_absorbed_by_an_opaque_piece_percent": 37, "daylight_through_a_10_nm_film_percent": 19, "width_of_hyperbolic_range_eV": 0.0, "absorption_of_a_small_sphere_in_water_um2_per_um3": {"400 to 700 nm": 11, "700 to 1350 nm": 4.3}, "mean_interband_ε2_from_800_to_2500_nm": 33}, "structure": {"cell": {"a": 3.114, "b": 4.456, "c": 13.007}, "sites": [["V", "4a", 0, 0, 0], ["W", "8i", 0, 0, 0.3363]], "relaxed_in": "r²SCAN", "starting_structure": "a calculated one from the Alexandria database"}, "ground_state": {"method": "r²SCAN", "program": "dft", "energy_above_hull_meV_per_atom": 31, "magnetic_order": "none"}, "notes_on_the_results": {"notes": ["The free electrons' plasma energy is 6.81 eV (6.9 along a, 6.9 along b and 6.6 along c). The mean ε₁ first rises through zero at 2.17 eV, but with an ε₂ of 23 that is too damped to count as a plasmon. The lowest zero that is sharp, or has little loss, is the plasmon at 10.71 eV.", "The mean ε₂ of the transitions between bands is already over 1 at 0.3 eV, the lowest energy that is looked at, so no onset is given. A clear window, in which it stays under 1 just above the plasmon, is looked for only where the plasmon lies under 5 eV.", "At 633 nm, depending on the polarisation, it reflects 60% along a, 57% along b and 59% along c, a contrast of 2 points by the unrounded values.", "The absorption of a small sphere of it in water has no strong, clear peak between 0.5 and 5 eV, but rises to 25 μm² per μm³ by 5 eV. The sphere's plasmon needs ε₁ near −3.5 and a small ε₂.", "From 4.19 eV to 4.80 eV, ε₁ is negative for one polarisation and positive for another, and that is the widest of several such stretches. But to count as hyperbolic it has to be larger in size than ε₂ in both, and no such range is 0.05 eV wide. Within that stretch it comes nearest at 4.48 eV, where ε is −3.6 + 21i along a, 3.4 + 21i along b and −3.2 + 24i along c.", "The remaining notes are on the crystal's structure and ground state.", "The crystal lies 31 meV per atom above another structure of this formula, one from OQMD in space group I4/mmm."]}, "run_times": {"this_property": ["r²SCAN single point with independent-particle optics (3 atoms, 1,500 k-points, 52 bands, k·p interpolation between the k-points): 69 s on 4 vCPUs (AMD EPYC)."]}}